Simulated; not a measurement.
{"material": "amorphous Sc₀.₇Ti₀.₃O₁.₆₅ on 4H-SiC", "family": "amorphous insulators on GaN and silicon carbide", "design": {"channel": "4H-SiC", "host": "Sc", "guest": "Ti", "share": 0.3, "nitrogen": 0}, "what": "one periodic stack of partly crystallised Sc₀.₇Ti₀.₃O₁.₆₅ and 4H-SiC(0001), with two interfaces", "formula": "Sc26Ti11C120H24O73Si120", "method": "Quenched from the melt with the learned potential PET-MAD, and partly relaxed in r²SCAN with the channel's inner planes held. The barriers use this stack's line-up, HSE06 edges for the channel, and dielectric-dependent PBE0 edges for the vibrating glass. The channel is two mirrored halves, whose backs are capped with hydrogen and face each other across a gap.", "check_against_measurements": {"summary": "Barriers for holes were compared with 18 photoemission values from three groups, mostly of simple oxides on GaN. A change of insulator within one group's values was 0.63 eV off, against 1.03 eV for predicting no change, but among the metal oxides alone it was hardly better than predicting no change. Barriers for electrons failed the same check (1.6 eV off, no better than no change), and oxynitrides, the interface's own dipole and the other properties are unchecked.", "properties": {"barrier for holes": {"bar": "missed, with an error in a change of 0.63 eV, where 0.5 was allowed and predicting no change gives 1.03", "least_change_taken_as_resolved": "0.65 eV"}}, "failed": {"barrier for electrons": "an error in a change of 1.63 eV, against a bar of 0.50 and 1.60 for predicting no change"}}, "known_limit": "Against 12 measured cases on GaN and SiC, ten of this method's conduction edges were within about 0.8 eV, as often high as low. MgO's was about 3 eV too low, and that of an oxide of Al and Ti 1.5 eV too high. So a change in the barrier for electrons between insulators was no better than predicting none.", "caveats": ["By our own rule, a cell is partly crystallised if its cations' strongest Bragg peak is over half a perfect crystal's. Glassy ones have 0.15 to 0.4 of it, and some lie between.", "The hybrid's gaps of these glasses can miss those of real films by about 2 eV either way. Silica's is 9.9 eV against a measured 8.9 (Afanas'ev and Stesmans, 2000), and MgO's barriers on GaN are 2.3 eV for holes and 0.1 for electrons, against a measured 1.2 and 2.8 (Supardan and colleagues, 2019)."], "quench_ps": 13.8, "partly_crystallised": true, "strongest_bragg_peak_of_the_cations": 0.515, "barriers_ev": {"electrons": 0.069, "holes": 2.04}, "r2scan_gap_at_one_k_point_ev": 1.439, "largest_force_left_ev_angstrom": 0.103, "structure_from_learned_potential": {"lattice_angstrom": [[9.228, 5.328, 0.0], [-9.228, 5.328, 0.0], [0.0, 0.0, 43.389]], "sites_fractional": [["Si", 1.0, 0.5029, 0.6315], ["Si", 0.1703, 0.8331, 0.6317], ["Si", 0.0017, 0.998, 0.6314], ["Si", 0.1672, 0.3311, 0.6316], ["Si", 0.3331, 0.6649, 0.6327], ["Si", 0.3349, 0.1677, 0.6327], ["Si", 0.4998, 0.496, 0.633], ["Si", 0.6644, 0.8307, 0.6322], ["Si", 0.502, 0.9978, 0.6334], ["Si", 0.6631, 0.3307, 0.6325], ["Si", 0.8319, 0.665, 0.6313], ["Si", 0.8347, 0.1685, 0.6317], ["C", 0.168, 0.6664, 0.617], ["C", 0.3369, 0.0018, 0.6183], ["C", 0.1673, 0.1647, 0.6173], ["C", 0.3342, 0.498, 0.6181], ["C", 0.5, 0.8322, 0.6175], ["C", 0.4994, 0.332, 0.6173], ["C", 0.6646, 0.6648, 0.6177], ["C", 0.8334, 0.9992, 0.6183], ["C", 0.667, 0.1661, 0.6179], ["C", 0.8302, 0.4975, 0.6176], ["C", 0.0005, 0.8317, 0.6172], ["C", 0.001, 0.334, 0.6174], ["Si", 0.1671, 0.6666, 0.5737], ["Si", 0.3343, 0.0006, 0.5742], ["Si", 0.167, 0.1662, 0.5737], ["Si", 0.3336, 0.4998, 0.5741], ["Si", 0.4998, 0.8332, 0.574], ["Si", 0.4998, 0.3331, 0.5738], ["Si", 0.6658, 0.6662, 0.5739], ["Si", 0.8331, 0.9998, 0.574], ["Si", 0.6665, 0.1666, 0.574], ["Si", 0.8325, 0.4993, 0.5738], ["Si", 0.0001, 0.833, 0.5737], ["Si", 0.0002, 0.3336, 0.5738], ["C", 0.1667, 0.5, 0.5592], ["C", 0.3333, 0.8333, 0.5592], ["C", 0.1667, 1.0, 0.5592], ["C", 0.3333, 0.3333, 0.5592], ["C", 0.5, 0.6667, 0.5592], ["C", 0.5, 0.1667, 0.5592], ["C", 0.6667, 0.5, 0.5592], ["C", 0.8333, 0.8333, 0.5592], ["C", 0.6667, 1.0, 0.5592], ["C", 0.8333, 0.3333, 0.5592], ["C", 0.0, 0.6667, 0.5592], ["C", 0.0, 0.1667, 0.5592], ["Si", 0.1667, 0.5, 0.5155], ["Si", 0.3333, 0.8333, 0.5155], ["Si", 0.1667, 1.0, 0.5155], ["Si", 0.3333, 0.3333, 0.5155], ["Si", 0.5, 0.6667, 0.5155], ["Si", 0.5, 0.1667, 0.5155], ["Si", 0.6667, 0.5, 0.5155], ["Si", 0.8333, 0.8333, 0.5155], ["Si", 0.6667, 1.0, 0.5155], ["Si", 0.8333, 0.3333, 0.5155], ["Si", 0.0, 0.6667, 0.5155], ["Si", 0.0, 0.1667, 0.5155], ["C", 0.1667, 0.6667, 0.501], ["C", 0.3333, 0.0, 0.501], ["C", 0.1667, 0.1667, 0.501], ["C", 0.3333, 0.5, 0.501], ["C", 0.5, 0.8333, 0.501], ["C", 0.5, 0.3333, 0.501], ["C", 0.6667, 0.6667, 0.501], ["C", 0.8333, 0.0, 0.501], ["C", 0.6667, 0.1667, 0.501], ["C", 0.8333, 0.5, 0.501], ["C", 0.0, 0.8333, 0.501], ["C", 0.0, 0.3333, 0.501], ["Si", 0.1667, 0.6667, 0.4575], ["Si", 0.3333, 0.0, 0.4575], ["Si", 0.1667, 0.1667, 0.4575], ["Si", 0.3333, 0.5, 0.4575], ["Si", 0.5, 0.8333, 0.4575], ["Si", 0.5, 0.3333, 0.4575], ["Si", 0.6667, 0.6667, 0.4575], ["Si", 0.8333, 0.0, 0.4575], ["Si", 0.6667, 0.1667, 0.4575], ["Si", 0.8333, 0.5, 0.4575], ["Si", 0.0, 0.8333, 0.4575], ["Si", 0.0, 0.3333, 0.4575], ["C", 1.0, 0.5, 0.4431], ["C", 0.1667, 0.8333, 0.4431], ["C", 0.0, 0.0, 0.4431], ["C", 0.1667, 0.3333, 0.4431], ["C", 0.3333, 0.6667, 0.4431], ["C", 0.3333, 0.1667, 0.4431], ["C", 0.5, 0.5, 0.4431], ["C", 0.6667, 0.8333, 0.4431], ["C", 0.5, 1.0, 0.4431], ["C", 0.6667, 0.3333, 0.4431], ["C", 0.8333, 0.6667, 0.4431], ["C", 0.8333, 0.1667, 0.4431], ["Si", 1.0, 0.5, 0.3995], ["Si", 0.1667, 0.8333, 0.3995], ["Si", 0.0, 0.0, 0.3995], ["Si", 0.1667, 0.3333, 0.3995], ["Si", 0.3333, 0.6667, 0.3995], ["Si", 0.3333, 0.1667, 0.3995], ["Si", 0.5, 0.5, 0.3995], ["Si", 0.6667, 0.8333, 0.3995], ["Si", 0.5, 1.0, 0.3995], ["Si", 0.6667, 0.3333, 0.3995], ["Si", 0.8333, 0.6667, 0.3995], ["Si", 0.8333, 0.1667, 0.3995], ["C", 0.1667, 0.6667, 0.3849], ["C", 0.3333, 0.0, 0.3849], ["C", 0.1667, 0.1667, 0.3849], ["C", 0.3333, 0.5, 0.3849], ["C", 0.5, 0.8333, 0.3849], ["C", 0.5, 0.3333, 0.3849], ["C", 0.6667, 0.6667, 0.3849], ["C", 0.8333, 0.0, 0.3849], ["C", 0.6667, 0.1667, 0.3849], ["C", 0.8333, 0.5, 0.3849], ["C", 0.0, 0.8333, 0.3849], ["C", 0.0, 0.3333, 0.3849], ["H", 0.1667, 0.6667, 0.3603], ["H", 0.3333, 0.0, 0.3603], ["H", 0.1667, 0.1667, 0.3603], ["H", 0.3333, 0.5, 0.3603], ["H", 0.5, 0.8333, 0.3603], ["H", 0.5, 0.3333, 0.3603], ["H", 0.6667, 0.6667, 0.3603], ["H", 0.8333, 0.0, 0.3603], ["H", 0.6667, 0.1667, 0.3603], ["H", 0.8333, 0.5, 0.3603], ["H", 0.0, 0.8333, 0.3603], ["H", 0.0, 0.3333, 0.3603], ["Si", 0.0004, 0.5022, 0.9995], ["Si", 0.1656, 0.8339, 0.9996], ["Si", 0.9985, 0.0021, 0.999], ["Si", 0.167, 0.3347, 0.0003], ["Si", 0.3316, 0.6691, 0.9998], ["Si", 0.3339, 0.1695, 0.9995], ["Si", 0.4978, 0.5017, 1.0], ["Si", 0.6656, 0.8375, 0.9998], ["Si", 0.5003, 0.0043, 0.0003], ["Si", 0.6649, 0.3355, 0.9997], ["Si", 0.8347, 0.669, 0.9998], ["Si", 0.8326, 0.1681, 0.0003], ["C", 0.1661, 0.6681, 0.0149], ["C", 0.3333, 0.0027, 0.0137], ["C", 0.1664, 0.1673, 0.0139], ["C", 0.3324, 0.5016, 0.0145], ["C", 0.4998, 0.8369, 0.0142], ["C", 0.499, 0.3358, 0.0146], ["C", 0.6662, 0.6692, 0.0134], ["C", 0.8325, 0.0016, 0.0145], ["C", 0.6671, 0.17, 0.0144], ["C", 0.8321, 0.5013, 0.0141], ["C", 0.9991, 0.8358, 0.0142], ["C", 0.9999, 0.3341, 0.0139], ["Si", 0.1665, 0.6669, 0.0579], ["Si", 0.3333, 0.0004, 0.0577], ["Si", 0.1667, 0.1665, 0.0577], ["Si", 0.333, 0.5001, 0.058], ["Si", 0.5, 0.8341, 0.0579], ["Si", 0.4998, 0.3338, 0.058], ["Si", 0.6667, 0.6671, 0.0577], ["Si", 0.8331, 0.0001, 0.058], ["Si", 0.6668, 0.1673, 0.058], ["Si", 0.8332, 0.5004, 0.0577], ["Si", 0.9997, 0.8336, 0.0577], ["Si", 0.0001, 0.3335, 0.0578], ["C", 0.1667, 0.5, 0.0724], ["C", 0.3333, 0.8333, 0.0724], ["C", 0.1667, 1.0, 0.0724], ["C", 0.3333, 0.3333, 0.0724], ["C", 0.5, 0.6667, 0.0724], ["C", 0.5, 0.1667, 0.0724], ["C", 0.6667, 0.5, 0.0724], ["C", 0.8333, 0.8333, 0.0724], ["C", 0.6667, 1.0, 0.0724], ["C", 0.8333, 0.3333, 0.0724], ["C", 0.0, 0.6667, 0.0724], ["C", 0.0, 0.1667, 0.0724], ["Si", 0.1667, 0.5, 0.1161], ["Si", 0.3333, 0.8333, 0.1161], ["Si", 0.1667, 1.0, 0.1161], ["Si", 0.3333, 0.3333, 0.1161], ["Si", 0.5, 0.6667, 0.1161], ["Si", 0.5, 0.1667, 0.1161], ["Si", 0.6667, 0.5, 0.1161], ["Si", 0.8333, 0.8333, 0.1161], ["Si", 0.6667, 1.0, 0.1161], ["Si", 0.8333, 0.3333, 0.1161], ["Si", 0.0, 0.6667, 0.1161], ["Si", 0.0, 0.1667, 0.1161], ["C", 0.1667, 0.6667, 0.1306], ["C", 0.3333, 0.0, 0.1306], ["C", 0.1667, 0.1667, 0.1306], ["C", 0.3333, 0.5, 0.1306], ["C", 0.5, 0.8333, 0.1306], ["C", 0.5, 0.3333, 0.1306], ["C", 0.6667, 0.6667, 0.1306], ["C", 0.8333, 0.0, 0.1306], ["C", 0.6667, 0.1667, 0.1306], ["C", 0.8333, 0.5, 0.1306], ["C", 0.0, 0.8333, 0.1306], ["C", 0.0, 0.3333, 0.1306], ["Si", 0.1667, 0.6667, 0.1741], ["Si", 0.3333, 0.0, 0.1741], ["Si", 0.1667, 0.1667, 0.1741], ["Si", 0.3333, 0.5, 0.1741], ["Si", 0.5, 0.8333, 0.1741], ["Si", 0.5, 0.3333, 0.1741], ["Si", 0.6667, 0.6667, 0.1741], ["Si", 0.8333, 0.0, 0.1741], ["Si", 0.6667, 0.1667, 0.1741], ["Si", 0.8333, 0.5, 0.1741], ["Si", 0.0, 0.8333, 0.1741], ["Si", 0.0, 0.3333, 0.1741], ["C", 1.0, 0.5, 0.1885], ["C", 0.1667, 0.8333, 0.1885], ["C", 0.0, 0.0, 0.1885], ["C", 0.1667, 0.3333, 0.1885], ["C", 0.3333, 0.6667, 0.1885], ["C", 0.3333, 0.1667, 0.1885], ["C", 0.5, 0.5, 0.1885], ["C", 0.6667, 0.8333, 0.1885], ["C", 0.5, 1.0, 0.1885], ["C", 0.6667, 0.3333, 0.1885], ["C", 0.8333, 0.6667, 0.1885], ["C", 0.8333, 0.1667, 0.1885], ["Si", 1.0, 0.5, 0.2321], ["Si", 0.1667, 0.8333, 0.2321], ["Si", 0.0, 0.0, 0.2321], ["Si", 0.1667, 0.3333, 0.2321], ["Si", 0.3333, 0.6667, 0.2321], ["Si", 0.3333, 0.1667, 0.2321], ["Si", 0.5, 0.5, 0.2321], ["Si", 0.6667, 0.8333, 0.2321], ["Si", 0.5, 1.0, 0.2321], ["Si", 0.6667, 0.3333, 0.2321], ["Si", 0.8333, 0.6667, 0.2321], ["Si", 0.8333, 0.1667, 0.2321], ["C", 0.1667, 0.6667, 0.2467], ["C", 0.3333, 0.0, 0.2467], ["C", 0.1667, 0.1667, 0.2467], ["C", 0.3333, 0.5, 0.2467], ["C", 0.5, 0.8333, 0.2467], ["C", 0.5, 0.3333, 0.2467], ["C", 0.6667, 0.6667, 0.2467], ["C", 0.8333, 0.0, 0.2467], ["C", 0.6667, 0.1667, 0.2467], ["C", 0.8333, 0.5, 0.2467], ["C", 0.0, 0.8333, 0.2467], ["C", 0.0, 0.3333, 0.2467], ["H", 0.1667, 0.6667, 0.2713], ["H", 0.3333, 0.0, 0.2713], ["H", 0.1667, 0.1667, 0.2713], ["H", 0.3333, 0.5, 0.2713], ["H", 0.5, 0.8333, 0.2713], ["H", 0.5, 0.3333, 0.2713], ["H", 0.6667, 0.6667, 0.2713], ["H", 0.8333, 0.0, 0.2713], ["H", 0.6667, 0.1667, 0.2713], ["H", 0.8333, 0.5, 0.2713], ["H", 0.0, 0.8333, 0.2713], ["H", 0.0, 0.3333, 0.2713], ["O", 0.2798, 0.0954, 0.7839], ["Ti", 0.292, 0.2655, 0.7706], ["Ti", 0.3194, 0.3386, 0.9338], ["Sc", 0.1694, 0.513, 0.8746], ["Sc", 0.1672, 0.1626, 0.6992], ["Sc", 0.0042, 0.2057, 0.8251], ["O", 0.9869, 0.004, 0.9614], ["Sc", 0.4613, 0.8084, 0.7009], ["O", 0.1586, 0.8279, 0.9626], ["O", 0.6442, 0.4757, 0.7235], ["O", 0.171, 0.3511, 0.8502], ["Sc", 0.034, 0.3791, 0.6943], ["Ti", 0.834, 0.3627, 0.8759], ["O", 0.697, 0.354, 0.7874], ["O", 0.5417, 0.0299, 0.7826], ["O", 0.8371, 0.1734, 0.6703], ["O", 0.3423, 0.4956, 0.9073], ["O", 0.1524, 0.8507, 0.8513], ["O", 0.3193, 0.8089, 0.733], ["O", 0.1711, 0.327, 0.9619], ["Sc", 0.8365, 0.9995, 0.6978], ["O", 0.4924, 0.5012, 0.9615], ["O", 0.5145, 0.9738, 0.8438], ["O", 0.503, 0.1722, 0.7234], ["O", 0.3026, 0.147, 0.8437], ["O", 0.3294, 0.6243, 0.7842], ["O", 0.5158, 0.9952, 0.6712], ["O", 0.1815, 0.2151, 0.9088], ["O", 0.6691, 0.9993, 0.7219], ["O", 0.3368, 0.1851, 0.6709], ["Sc", 0.6613, 0.6557, 0.8697], ["O", 0.5898, 0.8137, 0.796], ["O", 0.5116, 0.4872, 0.6711], ["Sc", 0.6818, 0.989, 0.8702], ["O", 0.8367, 0.6693, 0.9611], ["O", 0.9974, 0.5057, 0.6688], ["Sc", 0.6764, 0.494, 0.9333], ["O", 0.5123, 0.4802, 0.8508], ["O", 0.1605, 0.3201, 0.6695], ["O", 0.341, 0.6716, 0.9628], ["O", 0.8258, 0.4992, 0.9031], ["O", 0.9899, 0.3519, 0.9002], ["O", 0.3257, 0.7004, 0.8477], ["Sc", 0.6615, 0.6537, 0.6992], ["O", 0.4452, 0.4119, 0.788], ["Ti", 0.1668, 0.995, 0.8225], ["Ti", 0.9915, 0.6948, 0.8693], ["O", 0.4796, 0.3264, 0.9127], ["O", 0.3586, 0.024, 0.9066], ["Ti", 0.5013, 0.3219, 0.702], ["O", 0.1714, 0.8353, 0.6688], ["O", 0.7099, 0.6376, 0.7886], ["O", 0.8304, 0.6686, 0.6691], ["O", 0.2712, 0.8257, 0.7913], ["O", 0.847, 0.3299, 0.7266], ["O", 0.1585, 0.6877, 0.8971], ["Sc", 0.6754, 0.1887, 0.815], ["O", 0.8624, 0.9403, 0.772], ["O", 0.8269, 0.1597, 0.962], ["Sc", 0.9976, 0.2123, 0.9286], ["O", 0.5151, 0.0238, 0.9618], ["Ti", 0.4744, 0.1567, 0.9308], ["Sc", 0.6378, 0.4602, 0.8158], ["O", 0.1318, 0.2693, 0.7843], ["Sc", 0.9955, 0.3163, 0.7582], ["Sc", 0.5205, 0.624, 0.7714], ["Ti", 0.9736, 0.8635, 0.754], ["Sc", 0.0101, 0.7951, 0.6947], ["Sc", 0.8548, 0.8507, 0.9318], ["O", 0.8422, 0.8301, 0.7176], ["O", 0.6625, 0.6703, 0.915], ["Sc", 0.3369, 0.8656, 0.8767], ["O", 0.9996, 0.5053, 0.9625], ["O", 0.0057, 0.9977, 0.6701], ["Sc", 0.6702, 0.1714, 0.6996], ["O", 0.8277, 0.6608, 0.8461], ["O", 0.0013, 0.1815, 0.7203], ["O", 0.9665, 0.6911, 0.7374], ["O", 0.3339, 0.2954, 0.7281], ["O", 0.5267, 0.8656, 0.9068], ["O", 0.6506, 0.3336, 0.962], ["O", 0.7164, 0.8436, 0.8516], ["Sc", 0.0377, 0.6683, 0.9354], ["O", 0.9856, 0.5125, 0.855], ["O", 0.8218, 0.184, 0.8512], ["Ti", 0.6633, 0.024, 0.9351], ["Sc", 0.479, 0.6788, 0.9327], ["O", 0.1272, 0.9815, 0.7287], ["Sc", 0.3269, 0.3145, 0.867], ["Ti", 0.412, 0.8071, 0.8116], ["O", 0.1576, 0.491, 0.7314], ["Sc", 0.3694, 0.993, 0.7571], ["O", 0.9651, 0.7849, 0.9036], ["O", 0.6852, 0.3313, 0.8488], ["O", 0.5327, 0.6907, 0.7282], ["Ti", 0.1976, 0.6401, 0.7598], ["O", 0.3402, 0.6682, 0.6698], ["O", 0.6644, 0.8279, 0.6707], ["Sc", 0.7016, 0.9878, 0.7674], ["O", 0.0139, 0.0259, 0.8317], ["O", 0.6546, 0.1576, 0.9108], ["O", 0.0177, 0.8425, 0.794], ["O", 0.0129, 0.5091, 0.7754], ["Sc", 0.8268, 0.8281, 0.8123], ["O", 0.8415, 0.1787, 0.7906], ["O", 0.8187, 0.0181, 0.9119], ["Sc", 0.8213, 0.4803, 0.752], ["O", 0.3445, 0.1818, 0.9612], ["O", 0.6422, 0.3137, 0.6708], ["O", 0.6633, 0.8448, 0.9612]]}, "structure_after_r2scan": {"lattice_angstrom": [[9.228, 5.328, 0.0], [-9.228, 5.328, 0.0], [0.0, 0.0, 43.389]], "sites_fractional": [["Si", 0.001, 0.5026, 0.6312], ["Si", 0.1709, 0.8329, 0.6314], ["Si", 0.0028, 0.9981, 0.6311], ["Si", 0.1677, 0.3312, 0.6313], ["Si", 0.334, 0.6649, 0.6323], ["Si", 0.3357, 0.1678, 0.6324], ["Si", 0.5008, 0.4957, 0.6327], ["Si", 0.665, 0.8301, 0.6319], ["Si", 0.5027, 0.9971, 0.6331], ["Si", 0.6638, 0.33, 0.6321], ["Si", 0.8331, 0.6649, 0.631], ["Si", 0.8354, 0.1684, 0.6314], ["C", 0.1688, 0.6663, 0.6168], ["C", 0.3376, 0.0017, 0.6183], ["C", 0.1681, 0.1649, 0.6172], ["C", 0.3349, 0.4979, 0.6181], ["C", 0.5007, 0.8318, 0.6173], ["C", 0.5004, 0.3318, 0.6171], ["C", 0.6657, 0.6646, 0.6175], ["C", 0.8342, 0.999, 0.6182], ["C", 0.6676, 0.1656, 0.6177], ["C", 0.8311, 0.4973, 0.6175], ["C", 0.0013, 0.8318, 0.617], ["C", 0.0016, 0.3339, 0.6172], ["Si", 0.1672, 0.6666, 0.5737], ["Si", 0.3345, 0.0006, 0.5742], ["Si", 0.1671, 0.1662, 0.5736], ["Si", 0.3338, 0.4997, 0.5741], ["Si", 0.4999, 0.8331, 0.5739], ["Si", 0.4999, 0.333, 0.5737], ["Si", 0.6659, 0.666, 0.5738], ["Si", 0.8332, 0.9997, 0.5739], ["Si", 0.6666, 0.1664, 0.5739], ["Si", 0.8325, 0.4992, 0.5738], ["Si", 0.0002, 0.833, 0.5736], ["Si", 0.0003, 0.3335, 0.5737], ["C", 0.1667, 0.5, 0.5592], ["C", 0.3333, 0.8333, 0.5592], ["C", 0.1667, 1.0, 0.5592], ["C", 0.3333, 0.3333, 0.5592], ["C", 0.5, 0.6667, 0.5592], ["C", 0.5, 0.1667, 0.5592], ["C", 0.6667, 0.5, 0.5592], ["C", 0.8333, 0.8333, 0.5592], ["C", 0.6667, 1.0, 0.5592], ["C", 0.8333, 0.3333, 0.5592], ["C", 0.0, 0.6667, 0.5592], ["C", 0.0, 0.1667, 0.5592], ["Si", 0.1667, 0.5, 0.5155], ["Si", 0.3333, 0.8333, 0.5155], ["Si", 0.1667, 1.0, 0.5155], ["Si", 0.3333, 0.3333, 0.5155], ["Si", 0.5, 0.6667, 0.5155], ["Si", 0.5, 0.1667, 0.5155], ["Si", 0.6667, 0.5, 0.5155], ["Si", 0.8333, 0.8333, 0.5155], ["Si", 0.6667, 1.0, 0.5155], ["Si", 0.8333, 0.3333, 0.5155], ["Si", 0.0, 0.6667, 0.5155], ["Si", 0.0, 0.1667, 0.5155], ["C", 0.1667, 0.6667, 0.501], ["C", 0.3333, 0.0, 0.501], ["C", 0.1667, 0.1667, 0.501], ["C", 0.3333, 0.5, 0.501], ["C", 0.5, 0.8333, 0.501], ["C", 0.5, 0.3333, 0.501], ["C", 0.6667, 0.6667, 0.501], ["C", 0.8333, 0.0, 0.501], ["C", 0.6667, 0.1667, 0.501], ["C", 0.8333, 0.5, 0.501], ["C", 0.0, 0.8333, 0.501], ["C", 0.0, 0.3333, 0.501], ["Si", 0.1667, 0.6667, 0.4575], ["Si", 0.3333, 0.0, 0.4575], ["Si", 0.1667, 0.1667, 0.4575], ["Si", 0.3333, 0.5, 0.4575], ["Si", 0.5, 0.8333, 0.4575], ["Si", 0.5, 0.3333, 0.4575], ["Si", 0.6667, 0.6667, 0.4575], ["Si", 0.8333, 0.0, 0.4575], ["Si", 0.6667, 0.1667, 0.4575], ["Si", 0.8333, 0.5, 0.4575], ["Si", 0.0, 0.8333, 0.4575], ["Si", 0.0, 0.3333, 0.4575], ["C", 1.0, 0.5, 0.4431], ["C", 0.1667, 0.8333, 0.4431], ["C", 0.0, 0.0, 0.4431], ["C", 0.1667, 0.3333, 0.4431], ["C", 0.3333, 0.6667, 0.4431], ["C", 0.3333, 0.1667, 0.4431], ["C", 0.5, 0.5, 0.4431], ["C", 0.6667, 0.8333, 0.4431], ["C", 0.5, 1.0, 0.4431], ["C", 0.6667, 0.3333, 0.4431], ["C", 0.8333, 0.6667, 0.4431], ["C", 0.8333, 0.1667, 0.4431], ["Si", 1.0, 0.5, 0.3995], ["Si", 0.1667, 0.8333, 0.3995], ["Si", 0.0, 0.0, 0.3995], ["Si", 0.1667, 0.3333, 0.3995], ["Si", 0.3333, 0.6667, 0.3995], ["Si", 0.3333, 0.1667, 0.3995], ["Si", 0.5, 0.5, 0.3995], ["Si", 0.6667, 0.8333, 0.3995], ["Si", 0.5, 1.0, 0.3995], ["Si", 0.6667, 0.3333, 0.3995], ["Si", 0.8333, 0.6667, 0.3995], ["Si", 0.8333, 0.1667, 0.3995], ["C", 0.1667, 0.6667, 0.3849], ["C", 0.3333, 0.0, 0.3849], ["C", 0.1667, 0.1667, 0.3849], ["C", 0.3333, 0.5, 0.3849], ["C", 0.5, 0.8333, 0.3849], ["C", 0.5, 0.3333, 0.3849], ["C", 0.6667, 0.6667, 0.3849], ["C", 0.8333, 0.0, 0.3849], ["C", 0.6667, 0.1667, 0.3849], ["C", 0.8333, 0.5, 0.3849], ["C", 0.0, 0.8333, 0.3849], ["C", 0.0, 0.3333, 0.3849], ["H", 0.1667, 0.6667, 0.3603], ["H", 0.3333, 0.0, 0.3603], ["H", 0.1667, 0.1667, 0.3603], ["H", 0.3333, 0.5, 0.3603], ["H", 0.5, 0.8333, 0.3603], ["H", 0.5, 0.3333, 0.3603], ["H", 0.6667, 0.6667, 0.3603], ["H", 0.8333, 0.0, 0.3603], ["H", 0.6667, 0.1667, 0.3603], ["H", 0.8333, 0.5, 0.3603], ["H", 0.0, 0.8333, 0.3603], ["H", 0.0, 0.3333, 0.3603], ["Si", 0.9993, 0.5013, 0.9992], ["Si", 0.1646, 0.8327, 0.9993], ["Si", 0.9975, 0.0007, 0.9991], ["Si", 0.1658, 0.3333, 0.0005], ["Si", 0.331, 0.6677, 0.9996], ["Si", 0.3327, 0.1679, 0.9998], ["Si", 0.4963, 0.4998, 0.0002], ["Si", 0.6648, 0.8361, 0.9997], ["Si", 0.4994, 0.0025, 0.0004], ["Si", 0.6635, 0.3332, 0.0001], ["Si", 0.8344, 0.6677, 0.9999], ["Si", 0.8313, 0.1664, 0.0003], ["C", 0.1656, 0.6672, 0.0145], ["C", 0.3323, 0.001, 0.0136], ["C", 0.1654, 0.1661, 0.0139], ["C", 0.3313, 0.5004, 0.0144], ["C", 0.4989, 0.8353, 0.0141], ["C", 0.498, 0.3343, 0.0147], ["C", 0.6656, 0.6679, 0.0132], ["C", 0.8317, 0.0004, 0.0144], ["C", 0.6661, 0.1681, 0.0145], ["C", 0.8314, 0.5, 0.014], ["C", 0.9988, 0.8349, 0.014], ["C", 0.9988, 0.3334, 0.0136], ["Si", 0.1664, 0.6666, 0.0577], ["Si", 0.333, 1.0, 0.0577], ["Si", 0.1664, 0.1662, 0.0578], ["Si", 0.3327, 0.4998, 0.058], ["Si", 0.4998, 0.8338, 0.0578], ["Si", 0.4995, 0.3335, 0.058], ["Si", 0.6666, 0.6669, 0.0576], ["Si", 0.8329, 0.9998, 0.0579], ["Si", 0.6667, 0.1669, 0.0581], ["Si", 0.8331, 0.5001, 0.0577], ["Si", 0.9996, 0.8335, 0.0577], ["Si", 0.9998, 0.3334, 0.0577], ["C", 0.1667, 0.5, 0.0724], ["C", 0.3333, 0.8333, 0.0724], ["C", 0.1667, 1.0, 0.0724], ["C", 0.3333, 0.3333, 0.0724], ["C", 0.5, 0.6667, 0.0724], ["C", 0.5, 0.1667, 0.0724], ["C", 0.6667, 0.5, 0.0724], ["C", 0.8333, 0.8333, 0.0724], ["C", 0.6667, 1.0, 0.0724], ["C", 0.8333, 0.3333, 0.0724], ["C", 0.0, 0.6667, 0.0724], ["C", 0.0, 0.1667, 0.0724], ["Si", 0.1667, 0.5, 0.1161], ["Si", 0.3333, 0.8333, 0.1161], ["Si", 0.1667, 1.0, 0.1161], ["Si", 0.3333, 0.3333, 0.1161], ["Si", 0.5, 0.6667, 0.1161], ["Si", 0.5, 0.1667, 0.1161], ["Si", 0.6667, 0.5, 0.1161], ["Si", 0.8333, 0.8333, 0.1161], ["Si", 0.6667, 1.0, 0.1161], ["Si", 0.8333, 0.3333, 0.1161], ["Si", 0.0, 0.6667, 0.1161], ["Si", 0.0, 0.1667, 0.1161], ["C", 0.1667, 0.6667, 0.1306], ["C", 0.3333, 0.0, 0.1306], ["C", 0.1667, 0.1667, 0.1306], ["C", 0.3333, 0.5, 0.1306], ["C", 0.5, 0.8333, 0.1306], ["C", 0.5, 0.3333, 0.1306], ["C", 0.6667, 0.6667, 0.1306], ["C", 0.8333, 0.0, 0.1306], ["C", 0.6667, 0.1667, 0.1306], ["C", 0.8333, 0.5, 0.1306], ["C", 0.0, 0.8333, 0.1306], ["C", 0.0, 0.3333, 0.1306], ["Si", 0.1667, 0.6667, 0.1741], ["Si", 0.3333, 0.0, 0.1741], ["Si", 0.1667, 0.1667, 0.1741], ["Si", 0.3333, 0.5, 0.1741], ["Si", 0.5, 0.8333, 0.1741], ["Si", 0.5, 0.3333, 0.1741], ["Si", 0.6667, 0.6667, 0.1741], ["Si", 0.8333, 0.0, 0.1741], ["Si", 0.6667, 0.1667, 0.1741], ["Si", 0.8333, 0.5, 0.1741], ["Si", 0.0, 0.8333, 0.1741], ["Si", 0.0, 0.3333, 0.1741], ["C", 1.0, 0.5, 0.1885], ["C", 0.1667, 0.8333, 0.1885], ["C", 0.0, 0.0, 0.1885], ["C", 0.1667, 0.3333, 0.1885], ["C", 0.3333, 0.6667, 0.1885], ["C", 0.3333, 0.1667, 0.1885], ["C", 0.5, 0.5, 0.1885], ["C", 0.6667, 0.8333, 0.1885], ["C", 0.5, 1.0, 0.1885], ["C", 0.6667, 0.3333, 0.1885], ["C", 0.8333, 0.6667, 0.1885], ["C", 0.8333, 0.1667, 0.1885], ["Si", 1.0, 0.5, 0.2321], ["Si", 0.1667, 0.8333, 0.2321], ["Si", 0.0, 0.0, 0.2321], ["Si", 0.1667, 0.3333, 0.2321], ["Si", 0.3333, 0.6667, 0.2321], ["Si", 0.3333, 0.1667, 0.2321], ["Si", 0.5, 0.5, 0.2321], ["Si", 0.6667, 0.8333, 0.2321], ["Si", 0.5, 1.0, 0.2321], ["Si", 0.6667, 0.3333, 0.2321], ["Si", 0.8333, 0.6667, 0.2321], ["Si", 0.8333, 0.1667, 0.2321], ["C", 0.1667, 0.6667, 0.2467], ["C", 0.3333, 0.0, 0.2467], ["C", 0.1667, 0.1667, 0.2467], ["C", 0.3333, 0.5, 0.2467], ["C", 0.5, 0.8333, 0.2467], ["C", 0.5, 0.3333, 0.2467], ["C", 0.6667, 0.6667, 0.2467], ["C", 0.8333, 0.0, 0.2467], ["C", 0.6667, 0.1667, 0.2467], ["C", 0.8333, 0.5, 0.2467], ["C", 0.0, 0.8333, 0.2467], ["C", 0.0, 0.3333, 0.2467], ["H", 0.1667, 0.6667, 0.2713], ["H", 0.3333, 0.0, 0.2713], ["H", 0.1667, 0.1667, 0.2713], ["H", 0.3333, 0.5, 0.2713], ["H", 0.5, 0.8333, 0.2713], ["H", 0.5, 0.3333, 0.2713], ["H", 0.6667, 0.6667, 0.2713], ["H", 0.8333, 0.0, 0.2713], ["H", 0.6667, 0.1667, 0.2713], ["H", 0.8333, 0.5, 0.2713], ["H", 0.0, 0.8333, 0.2713], ["H", 0.0, 0.3333, 0.2713], ["O", 0.2905, 0.0956, 0.7832], ["Ti", 0.3016, 0.2659, 0.7707], ["Ti", 0.3142, 0.3299, 0.9343], ["Sc", 0.1696, 0.5048, 0.8766], ["Sc", 0.1699, 0.1648, 0.6988], ["Sc", 0.0134, 0.2058, 0.8255], ["O", 0.9858, 0.0015, 0.9613], ["Sc", 0.4655, 0.8072, 0.7002], ["O", 0.1563, 0.8273, 0.9622], ["O", 0.6483, 0.4742, 0.7228], ["O", 0.1796, 0.353, 0.8508], ["Sc", 0.0343, 0.3792, 0.6942], ["Ti", 0.8293, 0.3563, 0.8778], ["O", 0.7088, 0.3548, 0.7872], ["O", 0.5567, 0.0383, 0.7818], ["O", 0.8387, 0.173, 0.67], ["O", 0.3384, 0.4894, 0.9075], ["O", 0.1689, 0.8561, 0.8507], ["O", 0.3259, 0.8079, 0.7332], ["O", 0.1681, 0.324, 0.9621], ["Sc", 0.8385, 0.9985, 0.6971], ["O", 0.4903, 0.4972, 0.9616], ["O", 0.5188, 0.9592, 0.8442], ["O", 0.5051, 0.1691, 0.7228], ["O", 0.3104, 0.1592, 0.8423], ["O", 0.3345, 0.6151, 0.7845], ["O", 0.519, 0.9941, 0.6709], ["O", 0.1778, 0.2091, 0.9091], ["O", 0.6722, 0.9977, 0.7216], ["O", 0.3382, 0.186, 0.6707], ["Sc", 0.7046, 0.6492, 0.8726], ["O", 0.5939, 0.8103, 0.7965], ["O", 0.5136, 0.4868, 0.6708], ["Sc", 0.6906, 0.9744, 0.8696], ["O", 0.837, 0.6677, 0.961], ["O", 0.9994, 0.5048, 0.6684], ["Sc", 0.6679, 0.4886, 0.9351], ["O", 0.5378, 0.4858, 0.8527], ["O", 0.1592, 0.319, 0.6692], ["O", 0.3407, 0.6691, 0.9625], ["O", 0.8057, 0.4888, 0.9023], ["O", 0.9854, 0.3439, 0.9013], ["O", 0.323, 0.6883, 0.8491], ["Sc", 0.6641, 0.6517, 0.6987], ["O", 0.4556, 0.412, 0.7884], ["Ti", 0.1764, 0.9996, 0.8223], ["Ti", 0.011, 0.6963, 0.8671], ["O", 0.4764, 0.3217, 0.9129], ["O", 0.3612, 0.0211, 0.9065], ["Ti", 0.5034, 0.3197, 0.7016], ["O", 0.1724, 0.8357, 0.6685], ["O", 0.7197, 0.6369, 0.7872], ["O", 0.8328, 0.6702, 0.6688], ["O", 0.286, 0.8236, 0.7919], ["O", 0.8525, 0.3305, 0.7261], ["O", 0.1594, 0.6885, 0.8974], ["Sc", 0.6882, 0.1878, 0.8144], ["O", 0.8653, 0.9359, 0.7725], ["O", 0.8245, 0.1564, 0.962], ["Sc", 0.9951, 0.2041, 0.9295], ["O", 0.5129, 0.0194, 0.9617], ["Ti", 0.4736, 0.1529, 0.9313], ["Sc", 0.6486, 0.4615, 0.8152], ["O", 0.1411, 0.2697, 0.7841], ["Sc", 0.0027, 0.3143, 0.7579], ["Sc", 0.528, 0.6229, 0.7712], ["Ti", 0.9771, 0.8629, 0.7535], ["Sc", 0.0123, 0.7981, 0.6942], ["Sc", 0.8518, 0.8467, 0.932], ["O", 0.8436, 0.8305, 0.7173], ["O", 0.6603, 0.6671, 0.9161], ["Sc", 0.3501, 0.8629, 0.8778], ["O", 0.9973, 0.5055, 0.9621], ["O", 0.0077, 0.9977, 0.6698], ["Sc", 0.6722, 0.1693, 0.6991], ["O", 0.8516, 0.6565, 0.8418], ["O", 0.0028, 0.1812, 0.7201], ["O", 0.9674, 0.6913, 0.7367], ["O", 0.3375, 0.2953, 0.7281], ["O", 0.5264, 0.8631, 0.9064], ["O", 0.648, 0.3287, 0.9624], ["O", 0.7291, 0.8271, 0.8532], ["Sc", 0.034, 0.6682, 0.9354], ["O", 0.9882, 0.5066, 0.8568], ["O", 0.826, 0.1719, 0.8508], ["Ti", 0.6616, 0.0217, 0.935], ["Sc", 0.4778, 0.6741, 0.9324], ["O", 0.1265, 0.9817, 0.7277], ["Sc", 0.344, 0.3264, 0.8673], ["Ti", 0.4132, 0.7915, 0.8133], ["O", 0.1658, 0.4897, 0.731], ["Sc", 0.3818, 0.993, 0.7576], ["O", 0.9491, 0.7716, 0.9003], ["O", 0.6912, 0.3242, 0.8485], ["O", 0.5372, 0.69, 0.7283], ["Ti", 0.2071, 0.6365, 0.7596], ["O", 0.3418, 0.6681, 0.6695], ["O", 0.6655, 0.8267, 0.6705], ["Sc", 0.7059, 0.9839, 0.7672], ["O", 0.0199, 0.0241, 0.8316], ["O", 0.6562, 0.1589, 0.9115], ["O", 0.0332, 0.8502, 0.7932], ["O", 0.0209, 0.5095, 0.7743], ["Sc", 0.8363, 0.8234, 0.8126], ["O", 0.8519, 0.1774, 0.7902], ["O", 0.8177, 0.0125, 0.9118], ["Sc", 0.8269, 0.48, 0.7513], ["O", 0.3413, 0.1778, 0.9613], ["O", 0.6429, 0.3113, 0.6705], ["O", 0.6625, 0.8429, 0.961]]}, "definitions": "The barrier for holes is the channel's valence edge less the insulator's, and that for electrons is the insulator's conduction edge less the channel's. By our own rule, the glass's valence edge passes over one filled level for every 20 anions, which in oxides usually puts it 0.2 to 0.7 eV under the highest, and with nitrogen can put it further. Its conduction edge passes over up to as many empty levels that are spread over fewer than ten atoms.", "run_times": ["r²SCAN and HSE06 on the channel's crystal (8 atoms): 8 s on 16 vCPUs (Intel Xeon).", "melt, quench and vibrations of the glass with PET-MAD, 6 runs (106 atoms): 1,505 to 1,633 s each on 4 vCPUs (AMD EPYC).", "r²SCAN relaxation of the glass in the DFT code, 6 runs (106 atoms): 183 to 1,069 s each on 16 vCPUs (Intel Xeon).", "levels of the glass in the DFT code, once with HSE06 and twice with dielectric-dependent PBE0, 6 runs (106 atoms): 394 to 716 s each on 16 vCPUs (Intel Xeon).", "melt and quench of the insulator on the channel with PET-MAD, 10 runs (278 atoms): 674 to 1,589 s each on 16 vCPUs (AMD EPYC, Intel Xeon).", "r²SCAN relaxation of the stack in the DFT code, 10 runs (374 atoms): 216 to 504 s each on 16 vCPUs (Intel Xeon)."]}